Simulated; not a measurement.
{"formula": "Y2HfO5", "space_group": "Pnma", "property": "band gap under pressure", "method": {"name": "r²SCAN, from cells of slightly less and more volume with the shape and atoms relaxed, at 0 K", "program": "dft", "known_error": "In our tests of r²SCAN on nine mostly stiff crystals without moments, the gap's dE/d ln V was on average 1.0 eV from the measured one and its dE/dP 7 meV per GPa, though a soft crystal's error per GPa can be many times that."}, "notes": ["The slopes leave out spin–orbit coupling, which can change them.", "The remaining notes are on the crystal's structure and ground state.", "The gap in r²SCAN is typically 20 to 30% too narrow, by our tests."], "values": {"gap_slope_with_pressure_meV_per_GPa": 14.9, "gap_slope_with_log_volume_eV": -1.94, "least_direct_gap_slope_with_log_volume_eV": -2.35, "hydrostatic_bulk_modulus_GPa": 130}, "structure": {"cell": {"a": 10.605, "b": 3.724, "c": 11.491}, "sites": [["Y", "4c", 0.1281, 0.25, 0.2265], ["Y", "4c", 0.1301, 0.25, 0.5609], ["Hf", "4c", 0.1625, 0.25, 0.8904], ["O", "4c", 0.2347, 0.25, 0.0543], ["O", "4c", 0.2436, 0.25, 0.7332], ["O", "4c", 0.2627, 0.25, 0.392], ["O", "4c", 0.4848, 0.25, 0.6496], ["O", "4c", 0.5001, 0.25, 0.1055]], "relaxed_in": "r²SCAN", "starting_structure": "a calculated one from the Materials Project"}, "ground_state": {"method": "r²SCAN", "program": "dft", "energy_above_hull_meV_per_atom": 72, "band_gap_eV": 4.58, "band_gap_with_spin_orbit_eV": 4.58, "magnetic_order": "none"}, "notes_on_the_results": {"notes": ["With 2% less and more volume (steps of 0.02 in ln V), and the shape and atoms relaxed, the pressure changes by +2.68 and −2.53 GPa, which is a bulk modulus of 130 GPa. Each 1% of volume changes a by 0.37%, b by 0.27% and c by 0.37%.", "The r²SCAN gap changes by +40 meV when squeezed and by −37 meV when stretched, so dE/d ln V is −1.94 eV and dE/dP is 14.9 meV per GPa.", "The least direct gap changes by +48 meV when squeezed and by −46 meV when stretched, so its dE/d ln V is −2.35 eV and its dE/dP is 18.0 meV per GPa.", "The remaining notes are on the crystal's structure and ground state.", "Another structure of this formula, one from the Materials Project in space group Pnma too but with its atoms arranged differently, lies 40 meV per atom below the crystal."]}, "run_times": {"this_property": ["r²SCAN relaxation in a fixed cell, 6 runs (32 atoms, 90 k-points): from 40 s (4 steps) to 75 s (5 steps) on 16 vCPUs (Intel Xeon), summing to 5.6 min.", "r²SCAN single point with band energies, 3 runs (32 atoms, bands at 25 k-points): from 14 s to 27 s (both of those: 24 k-points) on 16 vCPUs (Intel Xeon), summing to 55 s.", "Together these used 1.7 vCPU-hours."]}}